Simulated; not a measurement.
{"series": "on several surfaces: Ru(EtCp)₂ dissociates at a C–H bond of an ethyl's CH₃", "what_changes": "the surface", "about": "These values are gathered from the members' own records, and the series may have further members that aren't given here. A pair of members is compared in the methods that have both. The methods disagree on it if two put it in opposite orders, each by more than any stated margin, and it's otherwise too close to tell if one is within that margin. Signs are counted likewise. A percentage is null where the mean size is within the margin. Agreement between methods doesn't show that they're right.", "quantities": [{"quantity": "the barrier from the lowest earlier minimum on the surface to the saddle, in eV", "methods_and_checks": ["Plane-wave PAW DFT on slabs in the DFT code, with no zero-point terms. A learned potential proposed the structures, r²SCAN+rVV10 converged them, and any other method is a single point on those. This sort of step missed our check against measurements. Against 10 barriers from the gas to the dissociation of H₂, CH₄ and NH₃ on elemental metals, derived from experiments, r²SCAN+rVV10 was off by 0.34 eV on average (55% of their mean size), and too low in 9. Of 24 differences over 0.3 eV between those cases, r²SCAN+rVV10 had the right sign in 24, and was off by 0.26 eV (35%) on average. Most of the references are for a rigid face, where ours relaxes. That of H₂ on Ru is on the way in from the gas, where ours is a later saddle. No precursor was checked. RPBE has no dispersion term, so can put a state that dispersion binds, as it does a large adsorbed molecule, far too high. The methods' agreement is therefore also counted without it."], "members": [{"member": "Ir(111), with a quarter layer of O in fcc hollows (2×2)", "note": "Its own record lists a doubt.", "r²SCAN+rVV10": 1.02, "rev-vdW-DF2": 1.02, "RPBE": 0.97}, {"member": "Ru(0001), with a quarter layer of O in hcp hollows (2×2)", "r²SCAN+rVV10": 0.98, "rev-vdW-DF2": 0.99, "RPBE": 1.11}, {"member": "bare Ir(111)", "note": "Its own record lists a doubt. A deeper minimum, in which a bond had already parted, isn't counted.", "r²SCAN+rVV10": 0.76, "rev-vdW-DF2": 0.87, "RPBE": 1.35}, {"member": "bare Ru(0001)", "note": "Its own record lists a doubt.", "r²SCAN+rVV10": 0.87, "rev-vdW-DF2": 0.89, "RPBE": 1.11}], "agreement": {"margin": 0.03, "all methods but RPBE": {"on_each_member's_sign": {"agree": 4, "disagree": 0}, "on_each_pair's_order": {"agree": 4, "disagree": 0, "too_close_to_tell": 2}}, "all methods": {"on_each_member's_sign": {"agree": 4, "disagree": 0}, "on_each_pair's_order": {"agree": 0, "disagree": 5, "too_close_to_tell": 1}}, "rev-vdW-DF2 against r²SCAN+rVV10": {"on_each_member's_sign": {"agree": 4, "disagree": 0}, "on_each_pair's_order": {"agree": 4, "disagree": 0, "too_close_to_tell": 2}, "mean_difference": 0.035, "mean_absolute_difference_as_percent_of_the_mean_size": 3.9, "mean_absolute_difference_in_changes_between_members_as_percent_of_their_mean_size": 38.2}, "RPBE against r²SCAN+rVV10": {"on_each_member's_sign": {"agree": 4, "disagree": 0}, "on_each_pair's_order": {"agree": 0, "disagree": 5, "too_close_to_tell": 1}, "mean_difference": 0.228, "mean_absolute_difference_as_percent_of_the_mean_size": 27.8, "mean_absolute_difference_in_changes_between_members_as_percent_of_their_mean_size": 228.1}}}, {"quantity": "the largest rise on the whole way from the reactants to the products, any desorption included, in eV", "methods_and_checks": ["Plane-wave PAW DFT on slabs in the DFT code, with no zero-point terms. A learned potential proposed the structures, r²SCAN+rVV10 converged them, and any other method is a single point on those. This sort of step missed our check against measurements. Against 10 barriers from the gas to the dissociation of H₂, CH₄ and NH₃ on elemental metals, derived from experiments, r²SCAN+rVV10 was off by 0.34 eV on average (55% of their mean size), and too low in 9. Of 24 differences over 0.3 eV between those cases, r²SCAN+rVV10 had the right sign in 24, and was off by 0.26 eV (35%) on average. Most of the references are for a rigid face, where ours relaxes. That of H₂ on Ru is on the way in from the gas, where ours is a later saddle. No precursor was checked. RPBE has no dispersion term, so can put a state that dispersion binds, as it does a large adsorbed molecule, far too high. The methods' agreement is therefore also counted without it."], "members": [{"member": "Ir(111), with a quarter layer of O in fcc hollows (2×2)", "note": "Its own record lists a doubt.", "r²SCAN+rVV10": 1.02, "rev-vdW-DF2": 1.02, "RPBE": 1.45}, {"member": "Ru(0001), with a quarter layer of O in hcp hollows (2×2)", "r²SCAN+rVV10": 0.98, "rev-vdW-DF2": 0.99, "RPBE": 1.63}, {"member": "bare Ir(111)", "note": "Its own record lists a doubt. A deeper minimum, in which a bond had already parted, isn't counted.", "r²SCAN+rVV10": 0.76, "rev-vdW-DF2": 0.87, "RPBE": 2.02}, {"member": "bare Ru(0001)", "note": "Its own record lists a doubt.", "r²SCAN+rVV10": 0.87, "rev-vdW-DF2": 0.89, "RPBE": 1.89}], "agreement": {"margin": 0.03, "all methods but RPBE": {"on_each_member's_sign": {"agree": 4, "disagree": 0}, "on_each_pair's_order": {"agree": 4, "disagree": 0, "too_close_to_tell": 2}}, "all methods": {"on_each_member's_sign": {"agree": 4, "disagree": 0}, "on_each_pair's_order": {"agree": 0, "disagree": 6}}, "rev-vdW-DF2 against r²SCAN+rVV10": {"on_each_member's_sign": {"agree": 4, "disagree": 0}, "on_each_pair's_order": {"agree": 4, "disagree": 0, "too_close_to_tell": 2}, "mean_difference": 0.035, "mean_absolute_difference_as_percent_of_the_mean_size": 3.9, "mean_absolute_difference_in_changes_between_members_as_percent_of_their_mean_size": 38.2}, "RPBE against r²SCAN+rVV10": {"on_each_member's_sign": {"agree": 4, "disagree": 0}, "on_each_pair's_order": {"agree": 0, "disagree": 6}, "mean_difference": 0.84, "mean_absolute_difference_as_percent_of_the_mean_size": 92.6, "mean_absolute_difference_in_changes_between_members_as_percent_of_their_mean_size": 321.3}}}, {"quantity": "the saddle's energy from the gas, in eV", "methods_and_checks": ["Plane-wave PAW DFT on slabs in the DFT code, with no zero-point terms. A learned potential proposed the structures, r²SCAN+rVV10 converged them, and any other method is a single point on those. This sort of step missed our check against measurements. Against 10 barriers from the gas to the dissociation of H₂, CH₄ and NH₃ on elemental metals, derived from experiments, r²SCAN+rVV10 was off by 0.34 eV on average (55% of their mean size), and too low in 9. Of 24 differences over 0.3 eV between those cases, r²SCAN+rVV10 had the right sign in 24, and was off by 0.26 eV (35%) on average. Most of the references are for a rigid face, where ours relaxes. That of H₂ on Ru is on the way in from the gas, where ours is a later saddle. No precursor was checked. RPBE has no dispersion term, so can put a state that dispersion binds, as it does a large adsorbed molecule, far too high. The methods' agreement is therefore also counted without it."], "members": [{"member": "Ir(111), with a quarter layer of O in fcc hollows (2×2)", "note": "Its own record lists a doubt.", "r²SCAN+rVV10": -0.68, "rev-vdW-DF2": -0.37, "RPBE": 1.45}, {"member": "Ru(0001), with a quarter layer of O in hcp hollows (2×2)", "r²SCAN+rVV10": -0.58, "rev-vdW-DF2": -0.26, "RPBE": 1.63}, {"member": "bare Ir(111)", "note": "Its own record lists a doubt. A deeper minimum, in which a bond had already parted, isn't counted.", "rev-vdW-DF2": -0.17, "RPBE": 2.02}, {"member": "bare Ru(0001)", "note": "Its own record lists a doubt.", "r²SCAN+rVV10": -0.92, "rev-vdW-DF2": -0.49, "RPBE": 1.89}]}, {"quantity": "the adsorption energy, in eV", "methods_and_checks": ["Plane-wave PAW DFT on slabs in the DFT code, with no zero-point terms. A learned potential proposed the structures, r²SCAN+rVV10 converged them, and any other method is a single point on those. This sort of step missed our check against measurements. Against 10 barriers from the gas to the dissociation of H₂, CH₄ and NH₃ on elemental metals, derived from experiments, r²SCAN+rVV10 was off by 0.34 eV on average (55% of their mean size), and too low in 9. Of 24 differences over 0.3 eV between those cases, r²SCAN+rVV10 had the right sign in 24, and was off by 0.26 eV (35%) on average. Most of the references are for a rigid face, where ours relaxes. That of H₂ on Ru is on the way in from the gas, where ours is a later saddle. No precursor was checked. RPBE has no dispersion term, so can put a state that dispersion binds, as it does a large adsorbed molecule, far too high. The methods' agreement is therefore also counted without it."], "members": [{"member": "Ir(111), with a quarter layer of O in fcc hollows (2×2)", "note": "Its own record lists a doubt.", "r²SCAN+rVV10": -1.7, "rev-vdW-DF2": -1.38, "RPBE": 0.48}, {"member": "Ru(0001), with a quarter layer of O in hcp hollows (2×2)", "r²SCAN+rVV10": -1.56, "rev-vdW-DF2": -1.25, "RPBE": 0.53}, {"member": "bare Ir(111)", "note": "Its own record lists a doubt. A deeper minimum, in which a bond had already parted, isn't counted.", "r²SCAN+rVV10": -1.38, "rev-vdW-DF2": -1.03, "RPBE": 0.67}, {"member": "bare Ru(0001)", "note": "Its own record lists a doubt.", "r²SCAN+rVV10": -1.8, "rev-vdW-DF2": -1.39, "RPBE": 0.78}], "agreement": {"margin": 0.03, "all methods but RPBE": {"on_each_member's_sign": {"agree": 4, "disagree": 0}, "on_each_pair's_order": {"agree": 5, "disagree": 0, "too_close_to_tell": 1}}, "all methods": {"on_each_member's_sign": {"agree": 0, "disagree": 4}, "on_each_pair's_order": {"agree": 3, "disagree": 3}}, "rev-vdW-DF2 against r²SCAN+rVV10": {"on_each_member's_sign": {"agree": 4, "disagree": 0}, "on_each_pair's_order": {"agree": 5, "disagree": 0, "too_close_to_tell": 1}, "mean_difference": 0.348, "mean_absolute_difference_as_percent_of_the_mean_size": 21.6, "mean_absolute_difference_in_changes_between_members_as_percent_of_their_mean_size": 23.6}, "RPBE against r²SCAN+rVV10": {"on_each_member's_sign": {"agree": 0, "disagree": 4}, "on_each_pair's_order": {"agree": 3, "disagree": 3}, "mean_difference": 2.22, "mean_absolute_difference_as_percent_of_the_mean_size": 138.2, "mean_absolute_difference_in_changes_between_members_as_percent_of_their_mean_size": 120.0}}}, {"quantity": "the reaction energy, in eV", "methods_and_checks": ["Plane-wave PAW DFT on slabs in the DFT code, with no zero-point terms. A learned potential proposed the structures, r²SCAN+rVV10 converged them, and any other method is a single point on those. This sort of step missed our check against measurements. Against 10 barriers from the gas to the dissociation of H₂, CH₄ and NH₃ on elemental metals, derived from experiments, r²SCAN+rVV10 was off by 0.34 eV on average (55% of their mean size), and too low in 9. Of 24 differences over 0.3 eV between those cases, r²SCAN+rVV10 had the right sign in 24, and was off by 0.26 eV (35%) on average. Most of the references are for a rigid face, where ours relaxes. That of H₂ on Ru is on the way in from the gas, where ours is a later saddle. No precursor was checked. RPBE has no dispersion term, so can put a state that dispersion binds, as it does a large adsorbed molecule, far too high. The methods' agreement is therefore also counted without it."], "members": [{"member": "Ir(111), with a quarter layer of O in fcc hollows (2×2)", "note": "Its own record lists a doubt.", "r²SCAN+rVV10": -1.11, "rev-vdW-DF2": -0.83, "RPBE": 1.04}, {"member": "Ru(0001), with a quarter layer of O in hcp hollows (2×2)", "note": "In RPBE another of its products lies lower.", "r²SCAN+rVV10": -0.96, "rev-vdW-DF2": -0.55, "RPBE": 1.74}, {"member": "bare Ir(111)", "note": "Its own record says why its value may be off, so it's left out here."}, {"member": "bare Ru(0001)", "note": "Its own record lists a doubt.", "r²SCAN+rVV10": -1.8, "rev-vdW-DF2": -1.3, "RPBE": 1.06}], "agreement": {"margin": 0.03, "all methods but RPBE": {"on_each_member's_sign": {"agree": 3, "disagree": 0}, "on_each_pair's_order": {"agree": 3, "disagree": 0}}, "all methods": {"on_each_member's_sign": {"agree": 0, "disagree": 3}, "on_each_pair's_order": {"agree": 2, "disagree": 0, "too_close_to_tell": 1}}, "rev-vdW-DF2 against r²SCAN+rVV10": {"on_each_member's_sign": {"agree": 3, "disagree": 0}, "on_each_pair's_order": {"agree": 3, "disagree": 0}, "mean_difference": 0.397, "mean_absolute_difference_as_percent_of_the_mean_size": 30.7, "mean_absolute_difference_in_changes_between_members_as_percent_of_their_mean_size": 26.2}, "RPBE against r²SCAN+rVV10": {"on_each_member's_sign": {"agree": 0, "disagree": 3}, "on_each_pair's_order": {"agree": 2, "disagree": 0, "too_close_to_tell": 1}, "mean_difference": 2.57, "mean_absolute_difference_as_percent_of_the_mean_size": 199.2, "mean_absolute_difference_in_changes_between_members_as_percent_of_their_mean_size": 84.5}}}]}